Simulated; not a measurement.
{"formula": "Ba3MoO6", "space_group": "C2/m", "property": "Seebeck coefficient against doping and temperature", "of": {"carriers": "holes"}, "method": {"name": "Boltzmann equation at a constant relaxation time, on r²SCAN's bands with spin–orbit coupling", "program": "The DFT code and BoltzTraP2 26.3.1"}, "notes": ["BoltzTraP2 interpolated the bands from 184 k-points that symmetry leaves distinct, and misses further points near the edges by about 1 meV.", "Each mass is that of one parabolic band with as many holes and the same conductivity or Seebeck coefficient.", "The values without an axis are for grains of all orientations side by side. In so low a symmetry the axes are the conductivity's principal ones, which are found anew at each doping and temperature.", "While one sign of carrier conducts, the coefficient depends on how the relaxation time changes with energy, and not on its length. The second set of values has scattering in proportion to the density of states, which in doped crystals missed measurements by more, nearly always falling short, and sometimes had the wrong sign.", "Doping only moves the Fermi level in the static crystal's bands, which is crude at 10²¹ per cm³. Phonon drag and polarons are left out, and whether the crystal can be so doped or so heated isn't calculated.", "The remaining notes are on the crystal's structure and ground state.", "The gap in r²SCAN is typically 20 to 30% too narrow, by our tests."], "caution": "Some of these results are doubtful; see the notes after them.", "structure": {"cell": {"a": 10.503, "b": 6.09, "c": 6.315, "beta": 123.38}, "sites": [["Ba", "2a", 0, 0, 0], ["Ba", "4i", 0.243, 0, 0.7273], ["Mo", "2d", 0, 0.5, 0.5], ["O", "4i", 0.2956, 0, 0.1995], ["O", "8j", 0.0588, 0.277, 0.3523]], "relaxed_in": "r²SCAN", "starting_structure": "a calculated one from the Alexandria database"}, "values": {"net_doping_per_cm3": [1e+18, 1e+19, 1e+20, 1e+21], "seebeck_coefficient_microvolt_per_K": {"300 K": [582, 384, 196, 75], "600 K": [696, 498, 305, 146], "900 K": [773, 575, 379, 199]}, "seebeck_coefficient_with_scattering_by_density_of_states_microvolt_per_K": {"300 K": [525, 328, 144, -3], "600 K": [615, 417, 222, 47], "900 K": [680, 482, 285, 99]}, "seebeck_coefficient_by_axis_microvolt_per_K": {"best conducting": {"300 K": [581, 383, 195, 88], "600 K": [707, 509, 316, 158], "900 K": [781, 583, 386, 203]}, "second": {"300 K": [583, 386, 197, 54], "600 K": [680, 482, 287, 122], "900 K": [754, 556, 360, 183]}, "third": {"300 K": [581, 384, 196, 81], "600 K": [702, 504, 312, 156], "900 K": [785, 587, 391, 213]}}, "conductivity_over_relaxation_time_1e18_per_ohm_m_s": {"300 K": [0.014, 0.14, 1.4, 10], "600 K": [0.011, 0.11, 1.0, 8.1], "900 K": [0.0073, 0.073, 0.72, 6.1]}, "conductivity_over_relaxation_time_by_axis_1e18_per_ohm_m_s": {"best conducting": {"300 K": [0.017, 0.17, 1.7, 14], "600 K": [0.013, 0.13, 1.3, 11], "900 K": [0.0096, 0.096, 0.95, 8.3]}, "second": {"300 K": [0.015, 0.15, 1.5, 10], "600 K": [0.011, 0.11, 1.1, 7.6], "900 K": [0.0072, 0.071, 0.69, 5.6]}, "third": {"300 K": [0.0092, 0.092, 0.89, 6.9], "600 K": [0.0071, 0.071, 0.69, 5.6], "900 K": [0.0051, 0.051, 0.51, 4.4]}}, "fermi_level_below_the_valence_band_top_eV": {"300 K": [-0.11, -0.05, 0.02, 0.15], "600 K": [-0.29, -0.17, -0.05, 0.1], "900 K": [-0.51, -0.33, -0.15, 0.05]}, "conductivity_mass_in_electron_masses": {"300 K": [2.0, 2.0, 2.1, 2.7], "600 K": [2.7, 2.7, 2.7, 3.5], "900 K": [3.9, 3.9, 3.9, 4.6]}, "seebeck_mass_in_electron_masses": {"300 K": [2.0, 2.0, 2.0, 2.6], "600 K": [2.4, 2.4, 2.5, 2.9], "900 K": [2.9, 2.9, 2.9, 3.2]}, "highest_power_factor_over_relaxation_time_1e10_W_per_m_K2_s": {"300 K": 5.8, "600 K": 17, "900 K": 24}, "doping_at_that_power_factor_per_cm3": {"300 K": 1e+21, "600 K": 1e+21, "900 K": 1e+21}, "seebeck_coefficient_at_that_power_factor_microvolt_per_K": {"300 K": 75, "600 K": 146, "900 K": 199}, "with_a_coefficient_of_at_least_100_microvolt_per_K": {"highest_power_factor_over_relaxation_time_1e10_W_per_m_K2_s": {"300 K": 5.7}, "doping_at_that_power_factor_per_cm3": {"300 K": 2e+20}, "seebeck_coefficient_at_that_power_factor_microvolt_per_K": {"300 K": 137}}, "gap_of_these_bands_eV": 2.35}, "ground_state": {"method": "r²SCAN", "program": "dft", "energy_above_hull_meV_per_atom": 26, "magnetic_order": "none"}, "notes_on_the_results": {"notes": ["The bands have a gap of 2.35 eV, against a gap of 2.36 eV without spin–orbit coupling.", "Within 0.3 eV of their top, the valence bands have maxima at the zone-boundary point k = (0, 0, 0.5) (one valley), at a point near k = (1.08, 0.31, −0.29) (4 valleys, 0.20 eV lower) and at a point near k = (0, 0.31, 0.5) (2 valleys, 0.28 eV lower). Here k is in the reciprocal axes of the conventional cell. Valleys with a barrier of under 15 meV between them count as one.", "The highest power factor is sought among the dopings of 10¹⁷ to 10²¹ per cm³ that give the coefficient the carriers' own sign, and leave the Fermi level within 0.5 eV of the gap. At 300, 600 and 900 K it is still rising at one of those limits. At 300 K its coefficient is under 100 μV/K in size, so the carriers' own conduction of heat would leave a poor thermoelectric."], "on_the_method": {"known_error": "In our only tests with gaps over 1 eV in r²SCAN, on three oxides and TiCoSb, whose gaps reach 2.2 eV, it fell short of all 14 measured coefficients, typically by a third."}}, "run_times": {"this_property": ["r²SCAN+SOC single point with band energies, 3 runs (10 atoms, 60 k-points): from 8 s (bands at 5 k-points) to 24 s (bands at 151 k-points) on 16 vCPUs (AMD EPYC), summing to 46 s.", "BoltzTraP2, band interpolation and Boltzmann transport (10 atoms, 12 bands, 184 irreducible k-points): 9 s on 4 vCPUs (AMD EPYC).", "BoltzTraP2, band interpolation and search for valleys (10 atoms, 12 bands, 184 irreducible k-points): 4 s on 4 vCPUs (AMD EPYC).", "Together these used 13 vCPU-minutes."]}}